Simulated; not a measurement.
{"material": "amorphous Sb₃₄Ge₃₂Te₃₄", "nominal_atomic_percent": {"Ge": 32.0, "Sb": 34.0, "Te": 34.0}, "how_its_cells_were_made": "A learned potential (a NEP) cooled 6 melts of about 100 atoms (starting temperature 1200 K) at 0.7 K/ps, under 0.3 GPa, and another, PET-MAD, annealed them. VASP, in r²SCAN+rVV10 without spin, then relaxed each glass's atoms and volume at 0 K. The melts were cooled under a load, which was chosen to bring six trial glasses near their measured densities. So fast a quench leaves more disorder than a real glass has, and the composition may really crystallise or unmix.", "cell": "Number 1 of 6. One cell's values scatter about the glass's.", "atoms_in_the_cell": {"Ge": 32, "Sb": 34, "Te": 34}, "structure": {"method": "A learned potential's quench, last relaxed in r²SCAN+rVV10 by our DFT code.", "cubic_cell_side_angstrom": 14.73, "positions_angstrom": {"Ge": [[14.7, 3.57, 2.83], [3.86, 5.83, 9.39], [11.89, 3.94, 11.63], [8.95, 11.15, 3.86], [3.79, 3.07, 3.12], [4.75, 2.05, 6.39], [11.99, 11.61, 12.04], [14.27, 1.43, 9.96], [14.33, 9.88, 14.09], [0.99, 14.45, 3.06], [13.42, 7.14, 11.77], [8.29, 3.56, 6.14], [12.41, 9.61, 5.42], [8.0, 12.79, 13.02], [11.25, 3.42, 4.8], [13.19, 3.94, 13.77], [0.66, 0.34, 7.86], [4.65, 4.31, 5.06], [11.04, 7.28, 12.54], [9.26, 7.36, 6.64], [0.45, 3.75, 10.22], [14.58, 1.91, 13.96], [2.07, 9.7, 14.23], [1.44, 4.94, 6.37], [7.98, 3.21, 2.66], [11.17, 6.89, 0.21], [14.48, 8.28, 4.95], [2.26, 4.1, 8.57], [0.61, 2.99, 5.09], [11.56, 4.51, 0.82], [9.61, 10.23, 9.28], [5.37, 10.82, 0.54]], "Sb": [[2.49, 2.23, 13.98], [4.19, 11.86, 2.73], [8.11, 0.0, 7.52], [2.69, 9.36, 2.12], [6.35, 10.56, 6.8], [5.84, 4.72, 14.21], [14.47, 14.62, 12.16], [12.72, 5.27, 3.14], [14.15, 12.46, 0.3], [8.03, 11.07, 0.31], [2.06, 4.49, 12.21], [8.82, 4.23, 0.02], [5.2, 9.35, 11.73], [13.13, 5.39, 9.79], [6.12, 14.58, 5.43], [6.39, 5.27, 10.26], [13.83, 11.2, 8.24], [9.53, 5.13, 11.87], [12.49, 8.85, 1.46], [9.11, 1.54, 4.64], [7.89, 1.27, 11.46], [0.14, 6.01, 13.75], [10.14, 14.03, 12.09], [0.88, 12.39, 4.98], [4.94, 7.34, 7.42], [6.25, 14.33, 9.73], [10.45, 14.49, 1.87], [2.53, 1.26, 4.59], [12.81, 12.29, 5.77], [3.2, 7.63, 12.94], [1.98, 7.57, 10.26], [14.72, 7.3, 2.41], [3.78, 9.49, 9.07], [3.18, 6.58, 5.21]], "Te": [[10.47, 1.16, 14.18], [1.27, 12.77, 9.11], [11.4, 12.0, 1.02], [2.51, 0.13, 11.93], [1.74, 9.66, 5.93], [8.73, 6.86, 1.13], [2.15, 4.47, 1.6], [5.33, 3.13, 11.93], [7.2, 11.83, 10.64], [11.65, 1.83, 10.1], [6.73, 2.86, 8.12], [7.05, 5.2, 4.38], [9.97, 9.67, 12.11], [0.1, 10.93, 2.68], [13.14, 1.81, 5.9], [10.37, 4.77, 7.13], [6.8, 6.88, 12.56], [4.49, 12.69, 6.83], [11.44, 8.61, 7.74], [8.1, 7.8, 9.06], [13.83, 1.25, 1.75], [3.16, 1.57, 8.56], [6.57, 9.77, 4.07], [11.66, 12.5, 9.48], [7.8, 13.3, 2.11], [10.66, 8.52, 3.8], [14.1, 6.44, 6.79], [14.13, 9.69, 11.41], [2.62, 13.74, 1.13], [6.43, 0.06, 13.54], [3.74, 11.58, 13.26], [8.89, 11.96, 6.65], [5.2, 8.25, 0.93], [5.72, 2.01, 1.78]]}}, "density": {"method": "The volume that VASP's r²SCAN+rVV10 gave after the learned potential's quench.", "known_error": "It was about 4% under the measured density in 32 chalcogenide glasses and films.", "g_per_cm3": 5.61}, "thermal_conductivity": {"method": "Calculated by the harmonic theory of Allen and Feldman, in r²SCAN+rVV10 without spin, by our plane-wave PAW DFT code. That relaxed the cell's atoms again at its volume, to 0.003 eV/Å, and found its force constants by perturbation theory, at 300 eV and Γ. They were interpolated to 4×4×4 wavevectors. The long-ranged forces of the Born charges are left out in this cell, where the filled and empty levels at that k-point, which may be a defect's, lie within 0.5 eV, and the levels there are smeared by 0.05 eV. A mode's diffusivity sums its couplings to the others by the heat flux, and we gave that sum's delta function a Gaussian's standard deviation of 0.33 meV, which is four spacings of the lower half of the modes. The modes have Bose–Einstein statistics, and the structure is frozen at every temperature. Anharmonicity, the long free paths of sound waves, any electrons' heat and a film's interfaces are left out.", "known_error": "It usually reads low, and it failed its check on changes. For about 35 chalcogenide glasses and films at room temperature, it gave a median of about 0.75 of the measured value, and 0.6 to 1.15 for eight in ten. Most bulk selenides read about 0.7, as did Ge₂Sb₂Te₅, the best-measured film, while one laboratory's films and two Te-rich glasses mostly read high. It followed the changes among bulk Ge–Ga–Se glasses, but among like tellurides it did worse than assuming none. Other temperatures are unchecked, and many such glasses soften or crystallise below 600 K.", "at_300_k_w_per_m_k": 0.14, "along_x_y_and_z_at_300_k_w_per_m_k": [0.141, 0.137, 0.144], "by_temperature_w_per_m_k": {"100 K": 0.131, "150 K": 0.137, "200 K": 0.139, "250 K": 0.14, "300 K": 0.14, "400 K": 0.141, "500 K": 0.141, "600 K": 0.141}}, "run_times": ["r²SCAN+rVV10 relaxation, perturbation theory and Allen–Feldman sums in our DFT code (100 atoms): 1,142 s on 16 vCPUs (AMD EPYC)."]}